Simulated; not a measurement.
{"formula": "Rh5IrAl6", "space_group": "Cmmm", "property": "electric field gradients and quadrupole couplings", "method": {"name": "r²SCAN", "program": "dft", "known_error": "In our tests on 74 crystals, 83 quadrupole couplings of various elements lay typically 10% from the measured ones, and within 25% four times in five, though small ones can be far off."}, "notes": ["Spin–orbit coupling is left out, which can move the gradients at and beside Ir. In our tests it moved some heavy elements' by next to nothing, and Bi's in Bi₂Se₃ by over half."], "caution": "Some of these results are doubtful; see the notes after them.", "structure": {"cell": {"a": 4.218, "b": 12.652, "c": 5.955}, "sites": [["Rh", "2a", 0, 0, 0], ["Rh", "4i", 0, 0.3332, 0], ["Rh", "4j", 0, 0.3332, 0.5], ["Ir", "2d", 0, 0, 0.5], ["Al", "4l", 0, 0.5, 0.2491], ["Al", "8n", 0, 0.167, 0.2494]], "relaxed_in": "r²SCAN", "starting_structure": "a calculated one from the Alexandria database"}, "values": {"sites": null}, "ground_state": {"method": "r²SCAN", "program": "dft", "energy_above_hull_meV_per_atom": 2, "magnetic_order": "none"}, "notes_on_the_results": {"notes": ["The gradients are for atoms at rest. Vzz is the tensor's principal value of largest size, in 10²¹ V/m², and η its asymmetry. C_Q is the size of eQVzz/h, for ¹⁹¹Ir, which has spin 3/2 and Q = +816 mb (Stone, IAEA, INDC(NDS)-0833, 2021). A site's number counts its element's sites in the structure's order. None is given as a value, since a gradient at Ir didn't settle.", "The gradient at Ir didn't settle, since its Vzz of about −0.96 changes by 0.41 on a coarser mesh of k-points.", "Vzz at other sites: Rh1 +0.98, Rh2 −0.39, Rh3 −0.78, Al1 +0.22 (with η = 0.91, so of unsure sign), Al2 −0.24. Vzz at Rh2 and Rh3 is unsure, since it changes much with the k-points.", "At another element's site that isn't called unsure, a coarser mesh of k-points may change the gradient by up to a quarter, or by 0.04 × 10²¹ V/m² where it is small."]}, "run_times": {"this_property": ["r²SCAN single point with electric field gradients (12 atoms, 1,200 k-points, 800 eV cutoff): 40 s on 16 vCPUs (AMD EPYC).", "r²SCAN single point with electric field gradients (12 atoms, 540 k-points, 800 eV cutoff): 73 s on 4 vCPUs (AMD EPYC).", "Together these used 16 vCPU-minutes."]}}